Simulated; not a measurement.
{"formula": "CdCoSnO4", "space_group": "Imma", "property": "refractive index and optical absorption", "method": {"name": "r²SCAN+U by independent particles, moved to HSE06's gap, without excitons, local fields, phonons or spin–orbit coupling", "program": "dft", "known_error": "We have no test on magnets, and in our tests on 54 other crystals with direct gaps over 1.2 eV, it missed the refractive index measured below the gap by 3% on average."}, "notes": ["In a magnet one shift for all transitions is crude, and those within an ion's own shell, which colour many such crystals, are missing.", "The onsets share the error of HSE06's gap. In our tests on 44 magnetic insulators of 3d metals, HSE06 missed the measured gap, mostly an edge of absorption, by 0.7 eV on average, and was usually too wide.", "The remaining notes are on the crystal's structure and ground state.", "In our tests on oxides, the gap in r²SCAN with a U missed measured ones by 0.5 eV on average, and was about as often too wide as too narrow.", "r²SCAN+U can choose the wrong magnetic order, or give one to a crystal that really has none."], "caution": "Some of these results are doubtful; see the notes after them.", "values": {"refractive_index_at_long_wavelengths": 2.0, "electronic_permittivity": 4.0, "refractive_index_at_589_nm": 2.07, "refractive_index_at_589_nm_by_polarisation": {"along a": 2.04, "along b": 2.1, "along c": 2.07}, "birefringence_at_long_wavelengths": 0.048, "birefringence_at_589_nm": 0.054, "abbe_number": null, "onset_of_direct_absorption_at_1_per_μm_eV": 3.07, "onset_above_band_gap_eV": 1.23, "onset_of_direct_absorption_at_10_per_μm_eV": 3.8, "direct_absorption_at_589_nm_per_μm": 0.051, "efficiency_of_an_ideal_solar_cell_0.5_μm_thick_by_direct_absorption_percent": 5.7}, "structure": {"cell": {"a": 6.206, "b": 6.37, "c": 9.064}, "sites": [["Cd", "4e", 0, 0.25, 0.6405], ["Co", "4c", 0.25, 0.25, 0.25], ["Sn", "4a", 0, 0, 0], ["O", "8h", 0, 0.0301, 0.2243], ["O", "8i", 0.2206, 0.25, 0.0069]], "relaxed_in": "r²SCAN+U (U = 2.3 eV on Co)", "starting_structure": "a calculated one from the Alexandria database"}, "ground_state": {"method": "r²SCAN+U", "program": "dft", "energy_above_hull_meV_per_atom": 0, "magnetic_order": "antiferromagnetic"}, "notes_on_the_results": {"notes": ["Every transition is moved up by 0.91 eV, which makes the least direct gap 1.88 eV, as in HSE06. The band gap in HSE06 is 1.85 eV, and without phonons nothing is absorbed between the two.", "The transition across r²SCAN+U's least direct gap is forbidden or nearly so: its Kane energy 2|p|²/m is under 0.01 eV. The first transition at that point whose mean Kane energy is 1 eV or more lies 1.34 eV higher.", "Direct absorption that is under 1 per μm, but can still matter in a thick piece, begins at the least direct gap of 1.88 eV.", "Some polarisation reaches 1 per μm at 2.96 eV, and at 3.18 eV all of them do, a spread of 0.22 eV. By axis, it is first reached at 3.07 eV along a, 3.18 eV along b and 2.96 eV along c.", "Up to 9 eV, the mean ε₂, smoothed by 0.1 eV, has peaks of 3.3 at 7.0 eV and 3.0 at 8.3 eV.", "Light of 589 nm lies above the direct gap, so the index there is the real part of a complex one, which we haven't tested and which can change fast with the wavelength. The mean index rises by 0.0628 from 656 to 486 nm, for an Abbe number of 17.1, which doesn't count, since the crystal absorbs at or near those wavelengths.", "Sunlight (AM1.5G) offers 18.3 mA/cm² above the band gap of 1.85 eV, of which a film 500 nm thick on a mirror, with no reflection at its front, absorbs 4.1. With only the radiative loss of a perfect absorber with that gap, a film's efficiency would be 5.7%."]}, "run_times": {"this_property": ["HSE06 single point with band energies (28 atoms, 24 k-points, bands at 5 k-points, spin-polarised): 64 s on 16 vCPUs (AMD EPYC).", "r²SCAN+U single point with independent-particle optics (28 atoms, 96 k-points, 24-point k-mesh for the optics, 250 bands, k·p interpolation between the k-points, spin-polarised): 2.7 min on 16 vCPUs (Intel Xeon).", "r²SCAN+U single point with independent-particle optics (28 atoms, 96 k-points, 1 k-point for the optics, 56 empty bands, spin-polarised): 34 s on 16 vCPUs (AMD EPYC).", "Together these used 70 vCPU-minutes."]}}